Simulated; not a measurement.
{"formula": "Na2LaInCl6", "space_group": "R3", "property": "effective masses", "method": {"name": "r²SCAN+rVV10 without spin–orbit coupling or phonons, as the bare bands' conductivity masses, averaged over each edge's carriers at 300 K", "program": "The DFT code and BoltzTraP2 26.3.1"}, "notes": ["A carrier's mass is the harmonic mean over directions.", "The distance to the next band is the least at one k-point, among the states within 0.1 eV of the edge.", "A density-of-states mass gives the effective density of states at 300 K, and can lie under the conductivity mass where a band isn't parabolic.", "Spin–orbit coupling on its heavy atoms can change the masses markedly.", "Values are capped at 50 mₑ. A heavier mass is only rough, and the interpolation's noise can make it far too light.", "Coordinates of k are in the reciprocal axes of the conventional cell.", "The remaining notes are on the crystal's structure and ground state.", "The gap of a halide in r²SCAN+rVV10 is typically 25 to 35% too narrow, by our tests."], "caution": "Some of these results are doubtful; see the notes after them.", "structure": {"cell": {"a": 7.226, "c": 18.887}, "sites": [["Na", "3a", 0, 0, 0], ["Na", "3a", 0, 0, 0.4878], ["La", "3a", 0, 0, 0.6903], ["In", "3a", 0, 0, 0.2121], ["Cl", "9b", 0.0151, 0.3567, 0.7543], ["Cl", "9b", 0.019, 0.5998, 0.2565]], "relaxed_in": "r²SCAN+rVV10", "starting_structure": "a calculated one from the Alexandria database"}, "values": {"electron_mass_mₑ": "over 50", "electron_masses_by_direction_mₑ": {"in the ab plane": "over 50", "along c": "over 50"}, "electron_density_of_states_mass_mₑ": 33, "effective_density_of_conduction_states_at_300_K_per_cm3": 4.9e+21, "conduction_bottom_at": "zone-boundary point k = (0, 0, 1.5)", "distance_to_the_next_conduction_band_eV": 0.01, "hole_mass_mₑ": 6.4, "hole_masses_by_direction_mₑ": {"in the ab plane": 11, "along c": 3.6}, "hole_density_of_states_mass_mₑ": 7.7, "effective_density_of_valence_states_at_300_K_per_cm3": 5.4e+20, "valence_top_at": "zone-boundary point k = (0, 0, 1.5)", "distance_to_the_next_valence_band_eV": 1.59}, "ground_state": {"method": "r²SCAN+rVV10", "program": "dft", "energy_above_hull_meV_per_atom": 74, "magnetic_order": "none"}, "notes_on_the_results": {"notes": ["Electrons, whose edge lies at the zone-boundary point k = (0, 0, 1.5): 200 mₑ in the ab plane and 210 along c, with a harmonic mean of 210. Their density-of-states mass, with all bands and valleys, is 33.4 mₑ. At the edge's own wavevector, the next band lies 0.02 eV higher. Among the states within 0.1 eV of the edge, that vertical distance falls to about 0.01 eV."], "on_the_method": {"known_error": "We have no test on bands as narrow as its electrons' and holes', whose masses depend strongly on the functional, and whose real carriers often hop as small polarons."}}, "run_times": {"this_property": ["r²SCAN+rVV10 single point with band energies (10 atoms, 50 k-points, bands at 40 k-points): 21 s on 4 vCPUs (Intel Xeon).", "r²SCAN+rVV10 single point with band energies, 3 runs (10 atoms, 50 k-points): from 18 s (bands at 216 k-points) to 42 s (bands at 320 k-points) on 16 vCPUs, summing to 80 s.", "BoltzTraP2, band interpolation and Boltzmann transport (10 atoms, 8 bands, 220 irreducible k-points): 4 s on 4 vCPUs (Intel Xeon).", "Together these used 23 vCPU-minutes."]}}